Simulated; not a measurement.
{"formula": "La3Pt4Zn4", "space_group": "Immm", "property": "optical response and colour of a metal", "method": {"name": "r²SCAN", "program": "dft", "known_error": "In our tests on 21 metals, its reflectance near 633 nm missed the measured one by 4 percentage points in the median, but by 19 to 28 in copper, TiN and AuAl₂, and in an earlier test by 38 in VN."}, "notes": ["The spectrum is that of independent particles, without local fields or spin–orbit coupling. The free electrons' damping isn't calculated, but taken as 0.1 eV. The transitions between bands are smeared by 0.1 eV, and their lifetimes, which would smooth peaks and dips, are left out.", "A reflectance is a flat surface's at normal incidence, and the colour is that of its mirror reflection in daylight. They and ε are means over polarisations. The film is free-standing and has that mean ε, and the sunlight is AM1.5G. The sphere is far smaller than the wavelength, and a value for a range is a mean over photon energy. The dip is the lowest clear local minimum from 390 to 750 nm, and its place is only rough.", "r²SCAN misplaces the f levels of La, so the transitions from or to them are unreliable.", "The lowest plasmon is taken as the first energy at which ε₁ rises through zero with an ε₂ under 2, or under 5 if that zero is sharp. The strongest peak of energy loss can lie far higher. Over 8 eV ε₁ often grazes zero, so the plasmon can be many eV wide, and another zero could have counted. Its energy hasn't been tested against measurement."], "structure": {"cell": {"a": 4.139, "b": 7.504, "c": 14.458}, "sites": [["La", "2a", 0, 0, 0], ["La", "4j", 0.5, 0, 0.3727], ["Pt", "4h", 0, 0.2034, 0.5], ["Pt", "4i", 0, 0, 0.2183], ["Zn", "8l", 0, 0.3079, 0.326]], "relaxed_in": "r²SCAN", "starting_structure": "a calculated one from the Materials Project"}, "values": {"unscreened_plasma_energy_of_free_electrons_eV": 3.64, "least_unscreened_plasma_energy_over_polarisations_eV": 2.74, "polarisation_of_plasmon_and_onset": "along a", "lowest_plasmon_eV": 13.02, "interband_onset_eV": null, "reflectance_percent": {"450 nm": 44, "550 nm": 52, "633 nm": 56, "650 nm": 56}, "permittivity_at_633_nm": {"ε1": -3.7, "ε2": 17}, "dip_in_reflectance": {"wavelength_nm": 460, "reflectance_percent": 43}, "interband_ε2": {"0.5 eV": 68, "0.75 eV": 60, "1 eV": 43, "1.25 eV": 29, "1.5 eV": 23, "2 eV": 17, "3 eV": 13, "5 eV": 6.0}, "plasmonic_quality_−ε1/ε2_at_633_nm": 0.21, "colour_CIELAB": {"L*": 77, "a*": 2, "b*": 8, "C*": 8}, "sunlight_absorbed_by_an_opaque_piece_percent": 41, "daylight_through_a_10_nm_film_percent": 31, "width_of_hyperbolic_range_eV": 0.0, "absorption_of_a_small_sphere_in_water_um2_per_um3": {"400 to 700 nm": 18, "700 to 1350 nm": 5.4}, "mean_interband_ε2_from_800_to_2500_nm": 44}, "ground_state": {"method": "r²SCAN", "program": "dft", "energy_above_hull_meV_per_atom": 0, "magnetic_order": "none"}, "notes_on_the_results": {"notes": ["The free electrons' plasma energy is 3.64 eV (4.4 along a, 3.6 along b and 2.7 along c). The plasmon is given for light polarised along a, where the crystal conducts best. That polarisation's ε₁ first rises through zero at 2.55 eV, but with an ε₂ of 9.6 that is too damped to count as a plasmon. The lowest zero that is sharp, or has little loss, is the plasmon at 13.02 eV.", "For light polarised along a, the ε₂ of the transitions between bands is already over 1 at 0.3 eV, the lowest energy that is looked at, so no onset is given. A clear window, in which it stays under 1 just above the plasmon, is looked for only where the plasmon lies under 5 eV.", "At 633 nm, depending on the polarisation, it reflects 58% along a, 52% along b and 57% along c, a contrast of 6 points.", "The absorption of a small sphere of it in water has no strong, clear peak between 0.5 and 5 eV, but rises to 82 μm² per μm³ by 5 eV. The sphere's plasmon needs ε₁ near −3.5 and a small ε₂.", "From 2.33 eV to 3.53 eV, ε₁ is negative for one polarisation and positive for another, and that is the widest of several such stretches. But to count as hyperbolic it has to be larger in size than ε₂ in both, and no such range is 0.05 eV wide. Within that stretch it comes nearest at 2.49 eV, where ε is −1.0 + 9.6i along a, −0.80 + 15i along b and 1.3 + 12i along c."]}, "run_times": {"this_property": ["r²SCAN single point with independent-particle optics (11 atoms, 288 k-points, 121 empty bands): 32 min on 4 vCPUs (AMD EPYC)."]}}